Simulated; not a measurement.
{"formula": "Ni6Pd2Pt", "space_group": "P4_2/mnm", "property": "band gap", "method": {"name": "HSE06, without phonons or spin–orbit coupling", "program": "dft", "known_error": "In our tests HSE06 closed several narrow gaps, of up to 0.3 eV, and an optical one of 0.75 eV. A zero can also be false where the real crystal has a lower symmetry."}, "notes": ["The remaining notes are on the crystal's structure and ground state.", "r²SCAN can give a metal moments that are too large, or that the real one lacks, and can choose the wrong order."], "values": {"band_gap_eV": 0.0}, "structure": {"cell": {"a": 7.679, "c": 3.734}, "sites": [["Ni", "4f", 0.3347, 0.3347, 0], ["Ni", "8i", 0.0089, 0.3422, 0], ["Pd", "4g", 0.3218, 0.6782, 0], ["Pt", "2a", 0, 0, 0]], "relaxed_in": "r²SCAN", "starting_structure": "a calculated one from the Alexandria database"}, "ground_state": {"method": "r²SCAN", "program": "dft", "energy_above_hull_meV_per_atom": 45, "band_gap_eV": 0.0, "band_gap_with_spin_orbit_eV": 0.0, "magnetic_order": "ferromagnetic"}, "notes_on_the_results": {"notes": ["Neither spin has a gap at the Fermi level in HSE06."]}, "run_times": {"this_property": ["HSE06 single point with band energies (18 atoms, 64 k-points, bands at 9 k-points, spin-polarised): 3.4 min on 16 vCPUs (Intel Xeon).", "HSE06 single point (18 atoms, 64 k-points, spin-polarised): 3.5 min on 16 vCPUs (Intel Xeon).", "Together these used 1.8 vCPU-hours."]}}